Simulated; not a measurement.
{"formula": "La2Ru2Ge", "space_group": "C2/c", "property": "optical response and colour of a metal", "method": {"name": "r²SCAN", "program": "dft", "known_error": "In our tests on 21 metals, its reflectance near 633 nm missed the measured one by 4 percentage points in the median, but by 19 to 28 in copper, TiN and AuAl₂, and in an earlier test by 38 in VN."}, "notes": ["The spectrum is that of independent particles, without local fields or spin–orbit coupling. The free electrons' damping isn't calculated, but taken as 0.1 eV. The transitions between bands are smeared by 0.1 eV, and their lifetimes, which would smooth peaks and dips, are left out.", "A reflectance is a flat surface's at normal incidence, and the colour is that of its mirror reflection in daylight. They and ε are means over polarisations. The film is free-standing and has that mean ε, and the sunlight is AM1.5G. The sphere is far smaller than the wavelength, and a value for a range is a mean over photon energy.", "r²SCAN misplaces the f levels of La, so the transitions from or to them are unreliable.", "The lowest plasmon is taken as the first energy at which ε₁ rises through zero with an ε₂ under 2, or under 5 if that zero is sharp. The strongest peak of energy loss can lie far higher. Over 8 eV ε₁ often grazes zero, so the plasmon can be many eV wide, and another zero could have counted. Its energy hasn't been tested against measurement."], "values": {"unscreened_plasma_energy_of_free_electrons_eV": 1.55, "least_unscreened_plasma_energy_over_polarisations_eV": 1.49, "polarisation_of_plasmon_and_onset": "none, as they are those of the mean ε", "lowest_plasmon_eV": 12.42, "interband_onset_eV": null, "reflectance_percent": {"450 nm": 56, "550 nm": 56, "633 nm": 57, "650 nm": 57}, "permittivity_at_633_nm": {"ε1": 5.3, "ε2": 29}, "interband_ε2": {"0.5 eV": 44, "0.75 eV": 51, "1 eV": 38, "1.25 eV": 31, "1.5 eV": 32, "2 eV": 28, "3 eV": 18, "5 eV": 8.5}, "colour_CIELAB": {"L*": 80, "a*": 0, "b*": 1, "C*": 1}, "sunlight_absorbed_by_an_opaque_piece_percent": 42, "daylight_through_a_10_nm_film_percent": 16, "width_of_hyperbolic_range_eV": 0.0, "absorption_of_a_small_sphere_in_water_um2_per_um3": {"400 to 700 nm": 11, "700 to 1350 nm": 3.6}, "mean_interband_ε2_from_800_to_2500_nm": 39}, "structure": {"cell": {"a": 9.968, "b": 5.74, "c": 7.986, "beta": 106.85}, "sites": [["La", "8f", 0.1438, 0.1525, 0.1439], ["Ru", "8f", 0.135, 0.3469, 0.5194], ["Ge", "4e", 0, 0.6033, 0.25]], "relaxed_in": "r²SCAN", "starting_structure": "a calculated one from the Alexandria database"}, "ground_state": {"method": "r²SCAN", "program": "dft", "energy_above_hull_meV_per_atom": 47, "magnetic_order": "none"}, "notes_on_the_results": {"notes": ["The free electrons' plasma energy is 1.55 eV (1.6 at 24° from a, 1.5 along b and 1.5 at 41° from c). The mean ε₁ first rises through zero at 0.13 eV, but with an ε₂ of 92 that is too damped to count as a plasmon. The lowest zero that is sharp, or has little loss, is the plasmon at 12.42 eV.", "Up to 8 eV, the mean ε₂ of the transitions between bands has a local peak of 51 at 0.7 eV. It is already over 1 at 0.3 eV, the lowest energy that is looked at, so no onset is given. A clear window, in which it stays under 1 just above the plasmon, is looked for only where the plasmon lies under 5 eV.", "At 633 nm, depending on the polarisation, the reflectance runs from 54 to 60%, a contrast of 6 points.", "The absorption of a small sphere of it in water has no strong, clear peak between 0.5 and 5 eV, but rises to 63 μm² per μm³ by 5 eV. The sphere's plasmon needs ε₁ near −3.5 and a small ε₂.", "From 1.98 eV to 2.81 eV, ε₁ is negative for one polarisation and positive for another. But to count as hyperbolic it has to be larger in size than ε₂ in both, and no such range is 0.05 eV wide. Within that stretch it comes nearest at 2.46 eV, where ε is −4.0 + 28i at 27° from c and 3.5 + 25i along b."]}, "run_times": {"this_property": ["r²SCAN single point with independent-particle optics (10 atoms, 300 k-points, 150-point k-mesh for the optics, 199 bands, k·p interpolation between the k-points): 67 s on 16 vCPUs (AMD EPYC)."]}}